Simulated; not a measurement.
{"film": "amorphous In–Ga–Zn oxide (In:Ga:Zn = 1:3:2)", "defect": "an oxygen vacancy", "series": "Oxygen vacancies in amorphous In–Ga–Zn oxide (In:Ga:Zn = 1:3:2), from site to site", "method": "Plane-wave PAW DFT in our DFT code, at the one k-point (¼, ¼, ¼) and at the film's own fixed lattice. r²SCAN found the structures, with the middle of a smooth cutoff at 330 eV in the searches and then at 540 eV. HSE06, DD-PBE0 and HISS are single points at those structures, at 510 eV. DD-PBE0 has 1/ε∞ = 0.294 of exact exchange, by the film's calculated ε∞, and HISS is a double range-separated hybrid. An even number of electrons was relaxed without spin, and then tested for a lower magnetic state in r²SCAN, but in the hybrids only at saddles with a narrow gap. \"HSE06, relaxed\" is no single point, but has each structure converged again in HSE06. At each charge DFT relaxed starting structures about the site, and for a full shell that stayed there a learned potential proposed more. The lowest form at the site was taken, which needn't be the lowest in the cell. Where hops were searched, it then settled, step by step, into any lower minimum that it reaches with its electrons kept, either over less than 0.2 eV or, if that minimum is no hop away, by a way no higher than its lowest hop. Values are for the settled form unless they say otherwise. A vacancy lies at that O site of the perfect film which is left over when all O are matched to those by the least movement, so it can move while trapped electrons stay on some of the same metals. An ionised one often settles at another site, and its main level then includes that move. Annealing, which wasn't done, would let an ionised one find lower sites and the glass close up further about it, and so raise its levels. A formation energy has the Fermi level at the conduction edge, counts O from ½O₂ and H from ½H₂ at rest, and has Kumagai and Oba's correction for a charge's images. A level (q/q′) is the Fermi level at which those charges tie. Levels are counted from the same method's conduction edge in the perfect cell, with its atoms at rest, so a negative one is in the gap and a positive one in the band. That edge is at Γ, from a 2×2×2 mesh. Electrons that spread over more than a quarter of the atoms are the band's, and give no value. Atoms' shares and charges, lengths and harmonic wavenumbers are r²SCAN's. A free energy adds the ideal gas and three modes for each atom that comes or goes, and no other change in the film's vibrations or edges. To see whether the glass itself had relaxed, each full shell's form was undone, with any missing O put back in the best of up to 25 holes. A form one hop away wasn't, and may include such a gain. It's the end of one of the lowest few hops, and others may end lower. In, Ga and Zn count as bonded to O within 2.65, 2.35 and 2.5 Å, and to H within 2.45, 2.2 and 2.25. A bond to O is broken or made if it passes that by 0.15 Å on both sides. Coordinates are in Å from the O, the vacant site, the H or the middle of two H.", "film's_making": "The film is modelled by 8 cubic, periodic and stoichiometric cells of 168 atoms, with no surface and no hydrogen of their own. A learned potential cooled each from a melt, at 10 K/ps from 1,900 to 700 K, at no pressure. r²SCAN relaxed the cells to zero pressure, though a cube keeps a shear stress of about 1 GPa, and aged them: it put a vacancy (neutral, and +2) or a proton at each O, or a hydride beside each metal atom, relaxed, undid that and relaxed again, and kept any form that was over 0.04 eV lower with no O–O or metal–metal bond. A wider search can still find lower ones. A sputtered or ALD film isn't made so, and its structure may differ.", "known_errors": "At 34 sites r²SCAN's search was repeated with twice the effort and another seed. Of their 60 forms, 49 kept their energy within 0.05 eV. Seven came out lower, by up to 0.4 eV (about 30% of r²SCAN's gap), and four higher, by up to 0.75. Forms in five compositions were relaxed again in cells eight times as large, in r²SCAN at the lower cutoff and with no new search. Some bare vacancies then gave their electrons to the band, and fell by 0.4 to 1.5 eV (30% of r²SCAN's gap or more), so the small cell can hold forms that a film wouldn't. They were all three neutral ones whose filled level lay within 0.3 eV of the conduction edge, three of 13 from there to 0.7, and seven of nine at +1 within 0.6, but none of 13 deeper forms. With electrons kept at the defect, 39 levels moved by 0.05 eV (root mean square; 4% of that gap), and 81 formation energies by 0.06, but 20 others, in which more than five atoms move over 0.5 Å, by 0.18 (15%). At the same structures, 16 r²SCAN levels differed in VASP by 0.04 eV, and 40 formation energies by 0.07 (root mean squares; 3 and 5% of the gap). From each method's conduction edge, 29 levels lay on average 0.57 eV higher in r²SCAN than in the RPA with G₀W₀'s edge, and 0.40 higher in HSE06 (19 and 14% of G₀W₀'s gap). DD-PBE0's and HISS's differed from the RPA's by 2 and 5% of it (root mean squares), though their gaps are 17% wider. Where the ionised vacancy barely stays at its site, how far it settles depends on the search. ", "lab_check": "We found no measured thermodynamic level or formation energy of this defect in an amorphous film, so those and their trends with composition are unchecked. In crystalline ZnO, each method makes the vacancy deep, with no stable +1 charge, as is observed. Its filled level's depth there was 32% (1.0 eV) less than its absorption peak's energy in HSE06, which misses our bar of 0.8 eV, and 9 to 11% less in DD-PBE0 and HISS. With no bar set, 53 neutral vacancies' filled levels in amorphous InGaZnO₄ were compared with the mean optical depths of states in two sorts of transistor, which were put down to vacancies only by comparison with DFT. On average HSE06's were 17 and 31% too shallow, DD-PBE0's 36 and 13% too deep, and HISS's within 15%. HSE06's gap of amorphous InGaZnO₄ is 21% under measured ones, and DD-PBE0's and HISS's are 8 to 9% over.", "cell": {"atoms": "In12 Ga36 Zn24 O96", "side_Å": 12.89, "film's_density_g/cm³": 5.48}, "site": "cell 5, site 98 (InGaZn2), an O that was chosen at random, apart from its cell's others", "that_O_in_the_perfect_film": {"its_metals_(and_how_many_O_each_has)": "Ga at 1.90 Å (5 O), Zn at 1.96 Å (4 O), In at 2.12 Å (5 O), Zn at 2.16 Å (5 O)", "Bader_charge_e": -1.3, "electron's_potential_energy_over_the_mean_at_O_eV": 0.41, "atoms_within_3.5_Å_xyz": "O 0.00 0.00 0.00; Ga -1.10 1.55 -0.11; Zn 0.30 -0.58 1.85; In 1.40 0.51 -1.51; Zn -1.65 -1.39 0.05; O -2.56 0.30 0.30; O 0.45 2.45 -1.12; O -0.92 -2.20 1.67; O -1.17 -2.28 -1.63; O 0.13 0.09 -3.05; O 1.73 1.99 1.73; O 2.14 -1.00 2.12; O -1.25 2.68 1.32; O 3.16 1.02 -0.65; O -2.04 2.36 -1.53"}, "cell's_gap_eV": {"r²SCAN": 1.63, "HSE06": 2.81, "DD-PBE0": 3.96, "HISS": 3.77, "HSE06, relaxed": 2.85}, "calculated_static_permittivity_in_the_correction": 11.3, "charges": [{"charge": "+2", "starting_structures": "27", "film's_change": {"furthest_move": "O by 1.41 Å", "move_over_0.5_Å": "15 O, 3 Ga, 4 Zn and 4 In", "bonds_broken": "2 In–O, 3 Ga–O and 4 Zn–O", "bonds_made": "1 In–O, 4 Ga–O and 4 Zn–O"}, "atoms_within_3.5_Å_xyz": "O 0.81 1.07 1.23; Ga -0.71 1.71 0.15; O -1.79 0.17 0.67; Zn 0.17 -0.69 1.87; Zn -1.89 -1.66 0.03; O -0.63 -2.31 1.31; In 1.85 0.76 -1.89; O 0.68 2.44 -1.11; O 0.17 0.15 -2.87; O -1.20 -2.30 -1.68; O 2.10 -1.13 2.10; O -1.86 2.23 -1.34; O 3.25 0.83 -0.37; Zn 2.72 0.62 1.93; O -1.04 2.89 1.52", "formation_energy_eV": {"r²SCAN": 3.15, "HSE06": 3.62, "DD-PBE0": 4.7, "HISS": 4.96, "HSE06, relaxed": 3.65}, "of_which_the_images'_correction_in_r²SCAN_eV": 0.39}, {"charge": "+1", "starting_structures": "5, of which 5 gave electrons to the conduction band", "no_form": "r²SCAN found none here, and the hybrids weren't tried."}, {"charge": "0", "starting_structures": "31, of which 6 gave electrons to the conduction band", "trapped_electrons": {"of_the_highest_filled_level": "In with 4 O has 24% (and gains 0.81 e), Zn with 3 O has 13% (and gains 0.24 e)", "closest_of_those_metals": "In–Zn at 2.88 Å, against 3.71 in the perfect film"}, "film's_change": {"furthest_move": "In by 0.67 Å", "move_over_0.5_Å": "1 In", "bonds_made": "1 Zn–O"}, "atoms_within_3.5_Å_xyz": "In 1.16 0.11 -1.01; Zn 0.30 -0.56 1.67; Ga -1.11 1.66 -0.09; O -2.23 0.22 0.44; Zn -1.88 -1.64 0.12; O 0.39 2.38 -1.04; O -0.86 -2.20 1.64; O -1.18 -2.29 -1.60; O 0.40 -0.03 -3.05; O 1.71 1.97 1.69; O 2.12 -1.02 2.11; O 3.03 0.97 -0.69; O -1.25 2.75 1.35; O -0.25 0.51 3.42", "trapped_electrons'_Kohn–Sham_level_eV": {"r²SCAN": -0.75, "HSE06": -1.36, "DD-PBE0": -2.34, "HISS": -1.86, "HSE06, relaxed": -1.41}, "formation_energy_eV": {"r²SCAN": 3.88, "HSE06": 3.66, "DD-PBE0": 3.76, "HISS": 4.14, "HSE06, relaxed": 3.66}}], "level_(+2/0)_from_the_conduction_edge_eV": {"r²SCAN": 0.36, "HSE06": 0.02, "DD-PBE0": -0.47, "HISS": -0.41, "HSE06, relaxed": 0.01}, "stable_charge_at_the_conduction_edge,_before_any_hop": {"r²SCAN": "+2", "HSE06": "+2", "DD-PBE0": "0", "HISS": "0", "HSE06, relaxed": "+2"}, "those_methods_agree_on_it": false, "notes": ["At charge +2, it settled further once its search was pooled with another in this cell.", "At charge +2, the film doesn't go back once the defect is undone, but in r²SCAN stays 0.38 eV over where it began."], "note_on_the_runs": "A run of rough relaxations has up to four, with the time of all and the steps of the longest.", "run_times": ["rough r²SCAN relaxations of a search, in our DFT code, 29 runs (167 to 168 atoms): 69 to 691 s each on 8 vCPUs (AMD EPYC, Intel Xeon).", "relaxations with a learned potential, and not DFT, 2 runs (167 atoms): 5 to 7 s each on one shared H100.", "rough r²SCAN relaxations of a search, in our DFT code, 9 runs (167 to 168 atoms): 144 to 6,060 s each on 4 vCPUs (AMD EPYC, AMD EPYC 9755, Intel Xeon).", "r²SCAN relaxation and single point, in our DFT code, 4 runs (167 to 168 atoms): 201 to 318 s each on 8 vCPUs (AMD EPYC, AMD EPYC 9755).", "single points in HSE06, DD-PBE0, HISS, with the search for lower states, in our DFT code (167 atoms): 43 s on one H100.", "HSE06 relaxation and single point, in our DFT code (167 atoms): 30 s on one H100.", "single points in HSE06, DD-PBE0, HISS, with the search for lower states, in our DFT code, 2 runs (167 to 168 atoms): 50 to 52 s each on one H200.", "HSE06 relaxation and single point, in our DFT code, 2 runs (167 to 168 atoms): 22 to 25 s each on one H200.", "the molecule O₂ in each method, in our DFT code (2 atoms): 68 s on one H200.", "r²SCAN force constants by finite differences, in our DFT code (168 atoms): 251 s on 8 vCPUs (AMD EPYC).", "single points in r²SCAN, HSE06, DD-PBE0, HISS, with the search for lower states, in our DFT code (168 atoms): 118 s on one H200.", "single points in HSE06, with the search for lower states, in our DFT code (168 atoms): 45 s on one H100."]}